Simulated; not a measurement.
{"formula": "Cs2Pb2BrCl5", "space_group": "Amm2", "property": "refractive index and optical absorption", "method": {"name": "r²SCAN with spin–orbit coupling, by independent particles, with the shift that would give HSE06's gap without the coupling, and without excitons, local fields or phonons", "program": "dft", "known_error": "In our tests it missed 15 measured gaps of compounds of Tl, Pb or Bi by 0.4 eV on average, mostly too low, and eight refractive indices were 4% too high."}, "notes": ["Each transition is smeared by 0.1 eV, which limits how well an onset is placed.", "If this is a halide perovskite, its gap with the coupling is far too narrow: in our tests by 0.5 eV with germanium, and in static cubic cells by 1.1 to 2.1 with tin and 1.5 with lead.", "The remaining notes are on the crystal's structure and ground state.", "Without spin–orbit coupling, the gap in r²SCAN+rVV10 of a halide of Tl or Pb is typically about 10% too narrow.", "With spin–orbit coupling a gap in r²SCAN+rVV10 is usually too narrow, so it needn't be nearer the real one than the gap without."], "caution": "Some of these results are doubtful; see the notes after them.", "values": {"refractive_index_at_long_wavelengths": 1.99, "electronic_permittivity": 3.96, "refractive_index_at_589_nm": 2.14, "refractive_index_at_589_nm_by_polarisation": {"along a": 2.16, "along b": 2.2, "along c": 2.07}, "birefringence_at_long_wavelengths": 0.075, "birefringence_at_589_nm": 0.131, "abbe_number": null, "onset_of_direct_absorption_at_1_per_μm_eV": 1.87, "onset_above_band_gap_eV": 0.12, "onset_of_direct_absorption_at_10_per_μm_eV": 3.14, "direct_absorption_at_589_nm_per_μm": 1.1, "efficiency_of_an_ideal_solar_cell_0.5_μm_thick_by_direct_absorption_percent": 22.6}, "structure": {"cell": {"a": 5.72, "b": 11.3, "c": 11.01}, "sites": [["Cs", "2a", 0, 0, 0], ["Cs", "2a", 0, 0, 0.4837], ["Pb", "4e", 0.5, 0.2416, 0.7277], ["Br", "2b", 0.5, 0, 0.2799], ["Cl", "2b", 0.5, 0, 0.6611], ["Cl", "4d", 0, 0.2419, 0.7267], ["Cl", "4e", 0.5, 0.1876, 0.9783]], "relaxed_in": "r²SCAN+rVV10", "starting_structure": "a calculated one, made by putting other elements into a structure from the Materials Project or the Crystallography Open Database and relaxing it with the learned potential PET-OMat"}, "ground_state": {"method": "r²SCAN+rVV10", "program": "dft", "energy_above_hull_meV_per_atom": 18, "magnetic_order": "none"}, "notes_on_the_results": {"notes": ["Every transition is moved up by 0.33 eV, which without the coupling would make the least direct gap 2.88 eV, as in HSE06. The coupling narrows r²SCAN's least direct gap by 1.12 eV, to 1.43 eV, which the shift makes 1.76 eV. It narrows r²SCAN's band gap by 1.13 eV, and the same change turns the 2.88 eV in HSE06 into 1.76 eV.", "The polarisations' onsets lie close together: their spread, from where one reaches 1 per μm to where all do, is 0.03 eV.", "Up to 9 eV, the mean ε₂, smoothed by 0.1 eV, has a peak of 3.7 at 5.1 eV.", "Light of 589 nm lies above the direct gap, so the index there is the real part of a complex one, which we haven't tested and which can change fast with the wavelength. The mean index rises by 0.0507 from 656 to 486 nm, for an Abbe number of 22.6, which doesn't count, since the crystal absorbs at or near those wavelengths.", "Sunlight (AM1.5G) offers 20.9 mA/cm² above the band gap of 1.76 eV, of which a film 500 nm thick on a mirror, with no reflection at its front, absorbs 16.9. With only the radiative loss of a perfect absorber with that gap, a film's efficiency would be 22.6%.", "Without the coupling, by the same functional and shift, absorption would reach 1 per μm at 2.97 eV, which is 0.09 eV above its band gap of 2.88 eV; the spread between polarisations would be 0.24 eV; the index at 589 nm would be 2.02; the Abbe number would be 11.8; a film's efficiency would be 5.0%."]}, "run_times": {"this_property": ["r²SCAN single point, 2 runs (10 atoms): 13 s (24 k-points) and 26 s (120 k-points) on 4 vCPUs (Intel Xeon).", "r²SCAN single point with band energies, 2 runs (10 atoms, 24 k-points): 16 s (bands at 10 k-points) and 40 s (bands at 50 k-points) on 4 vCPUs (Intel Xeon).", "HSE06 single point with band energies (10 atoms, 36 k-points, bands at 3 k-points): 15 s on 16 vCPUs (AMD EPYC).", "r²SCAN+SOC single point with band energies (10 atoms, 24 k-points, with a search for the band edges over many further k-points): 12 s on 16 vCPUs (AMD EPYC).", "r²SCAN+SOC single point with independent-particle optics (10 atoms, 64 k-points, 1,728-point k-mesh for the optics, 210 bands): 15 min on 16 vCPUs (Intel Xeon).", "r²SCAN single point with independent-particle optics (10 atoms, 64 k-points, 1,728-point k-mesh for the optics, 105 bands): 2.5 min on 16 vCPUs (Intel Xeon).", "r²SCAN single point with independent-particle optics (10 atoms, 48 k-points, 12-point k-mesh for the optics, 105 bands, k·p interpolation between the k-points): 38 s on 4 vCPUs (Intel Xeon).", "Together these used 5.0 vCPU-hours."]}}